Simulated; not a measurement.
{"formula": "ScInSn2Cl8", "space_group": "P-1", "property": "orbital make-up of the electronic states", "method": {"name": "r²SCAN+rVV10, with Löwdin's projections of the states", "program": "our DFT code", "known_error": "In our tests on 61 crystals, our DFT code and VASP agreed within 0.05 eV on a centre and 1 point on a share nine times in ten, but another choice of orbitals often changes a share by 10 to 60% of itself, and typically moves a centre by 0.1 eV, or by 0.3 for an early metal's d and 0.7 for a metal's p."}, "notes": ["Our DFT code projects the states on free atoms' orbitals, made orthogonal by Löwdin's method, and our own script averages over energy, so counts and shares are approximate.", "A shell's centre is the mean energy of the middle 80% of its filled states, over all its element's atoms, and its marks are the means around their 10% and 90% points. Its count includes its share of the bonds, so a formally empty shell has one too.", "Energies are from the valence-band top, and states are counted down to −17 eV. A shell may have gaps between its marks, so its centre is a mean and needn't be a level. Weight in a distant band can pull a mark far out, and the centre too.", "The shares of the highest filled and the lowest empty state are means over any states that are degenerate with them. Those within 0.3 eV can differ, since a flatter band nearby can outweigh that state.", "The rest of the states lies in shells that aren't named, such as most elements' outer s, or in no orbital, as between the atoms. Most metals' empty p shells aren't projected on, so their neighbours' counts and shares take in part of that weight.", "The d shell of Sc is wide enough to take in part of the neighbours' states, so its weight in the filled states can be too high.", "These states are calculated without spin–orbit coupling, which would split In 5p and Sn 5p.", "The remaining notes are on the crystal's structure and ground state.", "The gap of a halide in r²SCAN+rVV10 is typically 25 to 35% too narrow, by our tests."], "caution": "The crystal's structure or ground state is in some doubt; see the notes after the results.", "values": {"filled_shells": {"Sc 3d": {"electrons_per_atom": 1.5, "centre_eV": null, "lower_mark_eV": null, "upper_mark_eV": -1.8}, "In 5s": {"electrons_per_atom": 2.0, "centre_eV": -1.81, "lower_mark_eV": -4.6, "upper_mark_eV": -0.2}, "In 5p": {"electrons_per_atom": 0.7, "centre_eV": null, "lower_mark_eV": null, "upper_mark_eV": -2.1}, "Sn 5s": {"electrons_per_atom": 1.9, "centre_eV": -4.8, "lower_mark_eV": -7.8, "upper_mark_eV": -0.8}, "Sn 5p": {"electrons_per_atom": 1.3, "centre_eV": null, "lower_mark_eV": null, "upper_mark_eV": -1.4}, "Cl 3p": {"electrons_per_atom": 5.4, "centre_eV": -2.75, "lower_mark_eV": -4.4, "upper_mark_eV": -1.4}}, "shares_within_0.3_eV_of_the_valence_band_top_percent": {"In 5s": 47, "Cl 3p": 44, "Sn 5s": 5, "Sn 5p": 1, "Sc 3d": 1, "the rest": 1}, "shares_within_0.3_eV_of_the_conduction_band_bottom_percent": {"Sc 3d": 72, "Sn 5p": 14, "Cl 3p": 7, "In 5p": 2, "the rest": 4}, "shares_of_the_highest_filled_state_percent": {"Cl 3p": 49, "In 5s": 43, "Sn 5s": 6, "Sn 5p": 1, "the rest": 1}, "shares_of_the_lowest_empty_state_percent": {"Sc 3d": 53, "Sn 5p": 33, "Cl 3p": 5, "In 5p": 2, "the rest": 7}}, "structure": {"cell": {"a": 5.988, "b": 6.919, "c": 8.119, "alpha": 92.72, "beta": 105.31, "gamma": 93.51}, "sites": [["Sc", "1a", 0, 0, 0], ["In", "1b", 0, 0, 0.5], ["Sn", "2i", 0.5308, 0.5761, 0.7652], ["Cl", "2i", 0.2091, 0.218, 0.8526], ["Cl", "2i", 0.1543, 0.7156, 0.8824], ["Cl", "2i", 0.3469, 0.0521, 0.2633], ["Cl", "2i", 0.2477, 0.5977, 0.47]], "relaxed_in": "r²SCAN+rVV10", "starting_structure": "a calculated one from the Alexandria database"}, "ground_state": {"method": "r²SCAN+rVV10", "program": "our DFT code", "energy_above_hull_meV_per_atom": 46, "magnetic_order": "none"}, "notes_on_the_results": {"notes": ["Part of Sc 3d lies far down, among the s bands, which pull its lower mark down to −12.1 eV, and can pull its centre too, which comes out at −3.84 eV, so neither is given as a value.", "Part of In 5p lies far down, among the s bands, which pull its lower mark down to −15.3 eV, and can pull its centre too, which comes out at −5.76 eV, so neither is given as a value.", "Part of Sn 5p lies far down, among the s bands, which pull its lower mark down to −15.1 eV, and can pull its centre too, which comes out at −4.96 eV, so neither is given as a value.", "The remaining notes are on the crystal's structure and ground state.", "The crystal's relaxation moved far from the starting structure."]}, "run_times": {"this_property": ["Our DFT code, r²SCAN+rVV10 single point with density of states (12 atoms, 80 k-points, 560-point k-mesh for the density of states): 22 s on 16 vCPUs (AMD EPYC)."]}}